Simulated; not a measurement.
{"formula": "LaMg4Cu2", "space_group": "Cmmm", "property": "plasma frequency and Fermi velocity", "method": {"name": "r²SCAN", "program": "The DFT code and BoltzTraP2 26.3.1", "known_error": "In our tests on 28 metals, its plasma frequencies missed the measured ones by 13% in the median and were mostly too high, most of all in the magnets Fe and FeSn, at 1.7 and 2.6 times the measured."}, "notes": ["BoltzTraP2 interpolated the bands from 616 irreducible k-points. The sums over the Fermi surface are at 300 K, without spin–orbit coupling. The plasma frequency is Drude's, unscreened. All electrons are taken to have one mean free path λ, which isn't calculated. Correlations that make electrons heavier are left out."], "values": {"plasma_frequency_eV": 5.25, "rms_fermi_velocity_1e5_m_per_s": 6.24, "resistivity_times_mean_free_path_1e-16_ohm_m2": 11.8, "lowest_plasma_frequency_eV": 4.44, "highest_plasma_frequency_eV": 5.68, "resistivity_times_mean_free_path_along_best_axis_1e-16_ohm_m2": 10.4, "resistivity_times_mean_free_path_along_worst_axis_1e-16_ohm_m2": 15.9}, "structure": {"cell": {"a": 4.289, "b": 16.568, "c": 4.254}, "sites": [["La", "2a", 0, 0, 0], ["Mg", "4i", 0, 0.323, 0], ["Mg", "4j", 0, 0.1758, 0.5], ["Cu", "4j", 0, 0.4263, 0.5]], "relaxed_in": "r²SCAN", "starting_structure": "a calculated one from the Alexandria database"}, "ground_state": {"method": "r²SCAN", "program": "dft", "energy_above_hull_meV_per_atom": 40, "magnetic_order": "none"}, "notes_on_the_results": {"notes": ["The plasma frequency is 5.68 eV along c, 5.55 along a and 4.44 along b, with a root mean square of 5.25. On their own k-mesh, these sums have 0.59 states per eV and atom at the Fermi level.", "The resistivity times λ is 10.4 × 10⁻¹⁶ Ω m² along c, 10.7 along a and 15.9 along b, with a harmonic mean of 11.8.", "The remaining notes are on the crystal's structure and ground state.", "Another structure of this formula, one from Alexandria in space group P4_2/mnm, lies 12 meV per atom below the crystal."]}, "run_times": {"this_property": ["r²SCAN single point with band energies (7 atoms, 320 k-points, bands at 102 k-points): 15 s on 4 vCPUs (AMD EPYC).", "r²SCAN single point with band energies, 4 runs (7 atoms, 320 k-points): from 6 s (bands at 616 k-points) to 16 s (bands at 240 k-points) on 16 vCPUs, summing to 36 s.", "BoltzTraP2, band interpolation and Boltzmann transport, 3 runs (7 atoms, 7 bands): from 13 s (102 irreducible k-points) to 13 s (616 irreducible k-points) on 4 vCPUs (Intel Xeon), summing to 39 s.", "Together these used 13 vCPU-minutes."]}}